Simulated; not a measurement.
{"material": "amorphous Hf₀.₆La₀.₄O₁.₈ on Si", "family": "amorphous insulators on silicon, germanium and other cubic channels", "design": {"channel": "Si", "host": "Hf", "guest": "La", "share": 0.4, "nitrogen": 0}, "what": "one periodic stack of amorphous Hf₀.₆La₀.₄O₁.₈ and Si(001), with two interfaces", "formula": "Hf24La16O88Si88", "method": "A stack is periodic, with two abrupt interfaces on Si(001), and has no native oxide, interlayer, hydrogen or fixed charge. The insulator has just enough extra anions to take the electrons of the faces' cut bonds. The insulator was melted and quenched between the faces by the learned potential PET-MAD, with every mass set to 25 u, under restraints that keep the channel whole, its back bonds free of anions, the anions apart and the film unpolarised. Then r²SCAN relaxed it for up to about eight steps at one k-point, with the channel's inner planes held, and lined up the two sides by the potentials at their atoms. The insulator's edges are medians over 6 cells of the glass alone, which PET-MAD quenched and r²SCAN relaxed. They are from PBE0 with 1/ε∞ of exact exchange, in one snapshot of PET-MAD's zero-point and 300 K vibrations. The channel's edges are HSE06's at r²SCAN's lattice, with the valence edge raised as spin–orbit coupling raises r²SCAN's. The code is our DFT code, but for the channel's lattice and spin–orbit shift and the glass's ε∞, which are VASP's.", "check_against_measurements": {"summary": "This method failed its check, against internal photoemission from one group on 12 channels and photoemission from seven groups on silicon. Between channels, a change in the insulator's conduction edge over the channel's valence edge was 0.68 eV off (root mean square), where 0.5 was allowed and predicting no change gives 0.70. A change of insulator was 0.69 eV off for electrons, against 0.64, and 0.87 for holes, against 0.92. Without silica, both were about twice as far off as predicting no change. Against internal photoemission, the conduction edges of insulators other than silica lay 0.5 eV too low on silicon, on average, and 0.5 eV too high on germanium. Barriers for holes were 0.7 eV too high on average, and Al₂O₃'s and HfO₂'s on silicon 0.9 to 2.3 eV too high. Nine of the alloy channels weren't compared, SiGe among them. The channel's gap, which the barrier for electrons subtracts, is unchecked, as are the density, the permittivity and the bonds.", "properties": {}}, "caveats": ["The potential feels no long-range field, and it sets where the ions near the interface end up, and so the interface's dipole. Melting eight pairs again in r²SCAN moved their mean barriers by up to 0.7 eV, and the standard errors leave that out.", "A stack has a gap if r²SCAN gives it over 0.3 eV at its one k-point. The others are averaged in, and the mean is unsound if they are the majority.", "By our own rule, a cell is partly crystallised if its cations' strongest Bragg peak is over half a perfect crystal's. Glassy ones have 0.15 to 0.4 of it, and some lie between.", "The hybrid's gaps of these glasses can miss those of real films by about 2 eV either way. Silica's is 9.9 eV against a measured 8.9 (Afanas'ev and Stesmans, 2000)."], "against_photoemission": "This very pair wasn't compared. In the check's HfO₂ on Si, the insulator's conduction edge over the channel's valence edge is 0.65 eV below the median of 3 series of measurements (whose values span 0.1 eV), and the barrier for holes is 1.12 eV above the median of 6 series of measurements (whose values span 0.6 eV). In the check's Hf₀.₇Si₀.₃O₂ on Si, the insulator's conduction edge over the channel's valence edge is 0.37 eV below the median of 2 series of measurements (whose values span 0.5 eV), and the barrier for holes is 1.20 eV above the median of 2 series of measurements (whose values span 0.6 eV). In the check's Hf₀.₉Si₀.₁O₂ on Si, the insulator's conduction edge over the channel's valence edge is 0.25 eV below one group's measured value, and the barrier for holes is 0.63 eV above one group's measured value. This design may miss by another amount.", "this_stack": {"electron_barrier_ev": 1.819, "hole_barrier_ev": 2.901, "r2scan_gap_at_one_k_point_ev": 1.275}, "mean_of_all_stacks": {"electron_barrier_ev": 1.727, "hole_barrier_ev": 2.992, "percent_with_a_gap": 100.0}, "partly_crystallised": false, "strongest_bragg_peak_of_the_cations": 0.229, "mean_atom_of_the_channel_faces": {"bonds_to_insulator_anions": 2.0, "bonds_to_insulator_cations": 0.0, "bonds_along_the_face": 0.0, "share_with_under_four_bonds": 0.0}, "largest_force_left_ev_angstrom": 0.071, "quench_ps": 14.1, "structure_from_learned_potential": {"lattice_angstrom": [[10.88, 0.0, 0.0], [0.0, 10.88, 0.0], [0.0, 0.0, 30.85]], "sites_fractional": [["Si", 0.035, 0.0195, 0.4432], ["Si", 0.244, 0.2255, 0.4481], ["Si", 0.0248, 0.5032, 0.4378], ["Si", 0.2277, 0.7317, 0.4388], ["Si", 0.5363, 0.9997, 0.4427], ["Si", 0.7192, 0.2376, 0.446], ["Si", 0.5, 0.5258, 0.437], ["Si", 0.7389, 0.7001, 0.4419], ["Si", 0.1407, 0.3645, 0.3976], ["Si", 0.3814, 0.113, 0.4029], ["Si", 0.1263, 0.8783, 0.3961], ["Si", 0.372, 0.6354, 0.3919], ["Si", 0.6132, 0.3717, 0.3991], ["Si", 0.8777, 0.1309, 0.4033], ["Si", 0.6465, 0.8684, 0.3968], ["Si", 0.8779, 0.6073, 0.3959], ["Si", 0.0013, 0.2501, 0.3548], ["Si", 0.2551, 0.0001, 0.3536], ["Si", 0.9967, 0.749, 0.3536], ["Si", 0.2514, 0.4987, 0.3517], ["Si", 0.4942, 0.2445, 0.3546], ["Si", 0.7595, 0.0051, 0.3539], ["Si", 0.5062, 0.7575, 0.352], ["Si", 0.7443, 0.491, 0.353], ["Si", 0.125, 0.125, 0.3086], ["Si", 0.375, 0.375, 0.3086], ["Si", 0.125, 0.625, 0.3086], ["Si", 0.375, 0.875, 0.3086], ["Si", 0.625, 0.125, 0.3086], ["Si", 0.875, 0.375, 0.3086], ["Si", 0.625, 0.625, 0.3086], ["Si", 0.875, 0.875, 0.3086], ["Si", 0.0, 0.0, 0.2645], ["Si", 0.25, 0.25, 0.2645], ["Si", 0.0, 0.5, 0.2645], ["Si", 0.25, 0.75, 0.2645], ["Si", 0.5, 0.0, 0.2645], ["Si", 0.75, 0.25, 0.2645], ["Si", 0.5, 0.5, 0.2645], ["Si", 0.75, 0.75, 0.2645], ["Si", 0.125, 0.375, 0.2204], ["Si", 0.375, 0.125, 0.2204], ["Si", 0.125, 0.875, 0.2204], ["Si", 0.375, 0.625, 0.2204], ["Si", 0.625, 0.375, 0.2204], ["Si", 0.875, 0.125, 0.2204], ["Si", 0.625, 0.875, 0.2204], ["Si", 0.875, 0.625, 0.2204], ["Si", 0.0, 0.25, 0.1763], ["Si", 0.25, 0.0, 0.1763], ["Si", 0.0, 0.75, 0.1763], ["Si", 0.25, 0.5, 0.1763], ["Si", 0.5, 0.25, 0.1763], ["Si", 0.75, 0.0, 0.1763], ["Si", 0.5, 0.75, 0.1763], ["Si", 0.75, 0.5, 0.1763], ["Si", 0.125, 0.125, 0.1322], ["Si", 0.375, 0.375, 0.1322], ["Si", 0.125, 0.625, 0.1322], ["Si", 0.375, 0.875, 0.1322], ["Si", 0.625, 0.125, 0.1322], ["Si", 0.875, 0.375, 0.1322], ["Si", 0.625, 0.625, 0.1322], ["Si", 0.875, 0.875, 0.1322], ["Si", 0.9953, 0.0038, 0.0868], ["Si", 0.2478, 0.2519, 0.0864], ["Si", 0.0011, 0.499, 0.0873], ["Si", 0.2484, 0.7506, 0.0899], ["Si", 0.5029, 0.9975, 0.0878], ["Si", 0.7496, 0.2515, 0.0868], ["Si", 0.4974, 0.5025, 0.0869], ["Si", 0.7471, 0.7538, 0.0857], ["Si", 0.1265, 0.3784, 0.04], ["Si", 0.374, 0.1203, 0.0453], ["Si", 0.1236, 0.8742, 0.0463], ["Si", 0.3699, 0.6309, 0.0442], ["Si", 0.624, 0.3791, 0.0424], ["Si", 0.8725, 0.1279, 0.0396], ["Si", 0.6232, 0.8788, 0.0386], ["Si", 0.8742, 0.6252, 0.0438], ["Si", 0.9814, 0.2745, 0.9958], ["Si", 0.2672, 0.9735, 0.0023], ["Si", 0.0149, 0.7384, 0.0017], ["Si", 0.2258, 0.5339, 0.9976], ["Si", 0.5072, 0.2366, 0.0024], ["Si", 0.7169, 0.0359, 0.9936], ["Si", 0.4736, 0.7686, 0.9976], ["Si", 0.7723, 0.4828, 0.9983], ["La", 0.2177, 0.5233, 0.5151], ["O", 0.1884, 0.4254, 0.7456], ["La", 0.4718, 0.924, 0.8274], ["O", 0.9195, 0.4852, 0.6929], ["O", 0.3698, 0.5782, 0.5634], ["O", 0.065, 0.2808, 0.6509], ["O", 0.7087, 0.8077, 0.7723], ["O", 0.8319, 0.7392, 0.8449], ["O", 0.6883, 0.9671, 0.855], ["O", 0.8739, 0.6102, 0.7699], ["O", 0.3677, 0.3671, 0.6175], ["O", 0.4776, 0.1292, 0.5391], ["Hf", 0.1179, 0.0713, 0.8133], ["O", 0.4797, 0.0667, 0.889], ["O", 0.5873, 0.2338, 0.7145], ["La", 0.3113, 0.1752, 0.9155], ["La", 0.9627, 0.2918, 0.5415], ["Hf", 0.8076, 0.9072, 0.8141], ["O", 0.2939, 0.2827, 0.4934], ["Hf", 0.2723, 0.5858, 0.7241], ["O", 0.2698, 0.7611, 0.4887], ["O", 0.1959, 0.8482, 0.6194], ["O", 0.7113, 0.6885, 0.6892], ["O", 0.2215, 0.3315, 0.8742], ["O", 0.8659, 0.2254, 0.7241], ["Hf", 0.4514, 0.5752, 0.8155], ["O", 0.3079, 0.1589, 0.687], ["Hf", 0.3547, 0.2664, 0.5595], ["O", 0.1394, 0.5037, 0.825], ["O", 0.024, 0.2211, 0.9484], ["O", 0.4959, 0.6489, 0.6352], ["O", 0.4039, 0.4593, 0.7018], ["Hf", 0.6586, 0.118, 0.8943], ["Hf", 0.5145, 0.5018, 0.5946], ["O", 0.8906, 0.4302, 0.8537], ["O", 0.4111, 0.849, 0.5791], ["Hf", 0.4501, 0.2837, 0.6714], ["O", 0.5266, 0.1767, 0.6263], ["O", 0.9879, 0.9371, 0.8233], ["O", 0.6114, 0.6236, 0.4509], ["Hf", 0.2982, 0.0327, 0.7377], ["O", 0.2949, 0.1133, 0.592], ["O", 0.0526, 0.2553, 0.8146], ["O", 0.3774, 0.5693, 0.8748], ["Hf", 0.93, 0.0429, 0.7136], ["O", 0.7824, 0.0301, 0.7603], ["O", 0.1995, 0.0292, 0.9595], ["La", 0.8048, 0.333, 0.6579], ["O", 0.9583, 0.7995, 0.9577], ["O", 0.3715, 0.8759, 0.9849], ["O", 0.1034, 0.6874, 0.8809], ["Hf", 0.5535, 0.5788, 0.6962], ["O", 0.7657, 0.018, 0.9433], ["Hf", 0.1012, 0.8113, 0.6756], ["O", 0.6611, 0.0121, 0.5731], ["O", 0.13, 0.1286, 0.4606], ["La", 0.9674, 0.4113, 0.7664], ["O", 0.1244, 0.619, 0.447], ["La", 0.779, 0.9382, 0.4996], ["La", 0.11, 0.4806, 0.6288], ["Hf", 0.0103, 0.2975, 0.8808], ["O", 0.5852, 0.5686, 0.7624], ["O", 0.4851, 0.9277, 0.6547], ["O", 0.0014, 0.4454, 0.4856], ["O", 0.1147, 0.6331, 0.9859], ["La", 0.1091, 0.7353, 0.8066], ["O", 0.4722, 0.989, 0.7543], ["Hf", 0.4803, 0.0188, 0.5949], ["O", 0.7541, 0.3699, 0.7828], ["O", 0.4307, 0.2986, 0.9632], ["O", 0.8037, 0.0353, 0.6615], ["O", 0.0238, 0.103, 0.5861], ["Hf", 0.7028, 0.2063, 0.7616], ["O", 0.4197, 0.5189, 0.4805], ["Hf", 0.714, 0.6419, 0.8034], ["O", 0.0419, 0.4553, 0.9154], ["La", 0.9927, 0.0064, 0.9297], ["O", 0.8328, 0.1128, 0.5302], ["O", 0.737, 0.2997, 0.4937], ["O", 0.7781, 0.2317, 0.5935], ["O", 0.0752, 0.6581, 0.5543], ["O", 0.9723, 0.6958, 0.6466], ["O", 0.9205, 0.4502, 0.5935], ["Hf", 0.6516, 0.2052, 0.5456], ["O", 0.0981, 0.6775, 0.7293], ["Hf", 0.8861, 0.6646, 0.7061], ["O", 0.5327, 0.3496, 0.5542], ["O", 0.5311, 0.9111, 0.4848], ["Hf", 0.1501, 0.1325, 0.6349], ["O", 0.6343, 0.1126, 0.4601], ["O", 0.9342, 0.8522, 0.7161], ["O", 0.6074, 0.1373, 0.9801], ["Hf", 0.1966, 0.5287, 0.889], ["O", 0.6199, 0.3001, 0.9008], ["O", 0.547, 0.7332, 0.8284], ["La", 0.8578, 0.649, 0.572], ["O", 0.7342, 0.5368, 0.9512], ["O", 0.2309, 0.6486, 0.6623], ["Hf", 0.8473, 0.0384, 0.5972], ["Hf", 0.3683, 0.7826, 0.6446], ["O", 0.0532, 0.0008, 0.6645], ["O", 0.2771, 0.1646, 0.7909], ["Hf", 0.2431, 0.3479, 0.8037], ["La", 0.6318, 0.9046, 0.7078], ["O", 0.2597, 0.8852, 0.7016], ["O", 0.6401, 0.6016, 0.5626], ["O", 0.7908, 0.7263, 0.4906], ["O", 0.8868, 0.8748, 0.5692], ["O", 0.6507, 0.1879, 0.8247], ["La", 0.9032, 0.6197, 0.9063], ["O", 0.8719, 0.374, 0.9872], ["O", 0.4127, 0.3982, 0.8057], ["O", 0.6039, 0.4327, 0.6523], ["O", 0.4295, 0.7102, 0.7084], ["O", 0.0901, 0.0639, 0.7469], ["La", 0.126, 0.8574, 0.5493], ["La", 0.4877, 0.7217, 0.5217], ["O", 0.5195, 0.6963, 0.9559], ["O", 0.9965, 0.9388, 0.485], ["O", 0.1732, 0.3555, 0.5637], ["O", 0.285, 0.5025, 0.9507], ["O", 0.3097, 0.6541, 0.7842], ["La", 0.5165, 0.4992, 0.9289], ["Hf", 0.7242, 0.3523, 0.8492], ["O", 0.1134, 0.1073, 0.8787], ["O", 0.6387, 0.5195, 0.8501], ["O", 0.2449, 0.9307, 0.8028], ["O", 0.8449, 0.201, 0.8806]]}, "structure_after_r2scan": {"lattice_angstrom": [[10.88, 0.0, 0.0], [0.0, 10.88, 0.0], [0.0, 0.0, 30.85]], "sites_fractional": [["Si", 0.0326, 0.0218, 0.4427], ["Si", 0.2397, 0.2288, 0.4479], ["Si", 0.0212, 0.5054, 0.4373], ["Si", 0.2234, 0.7341, 0.4388], ["Si", 0.5339, 0.0031, 0.4425], ["Si", 0.718, 0.2401, 0.4453], ["Si", 0.4964, 0.5277, 0.437], ["Si", 0.7344, 0.7028, 0.441], ["Si", 0.1385, 0.3672, 0.3975], ["Si", 0.3785, 0.1155, 0.4033], ["Si", 0.1242, 0.881, 0.3958], ["Si", 0.3695, 0.6375, 0.3921], ["Si", 0.6107, 0.3735, 0.3991], ["Si", 0.8759, 0.133, 0.4032], ["Si", 0.643, 0.8709, 0.3967], ["Si", 0.8742, 0.6092, 0.3956], ["Si", 0.0014, 0.2505, 0.3545], ["Si", 0.2548, 0.0006, 0.3533], ["Si", 0.9962, 0.7491, 0.3535], ["Si", 0.2511, 0.4996, 0.3516], ["Si", 0.4937, 0.2446, 0.3543], ["Si", 0.7589, 0.005, 0.3537], ["Si", 0.5051, 0.7569, 0.3518], ["Si", 0.743, 0.4911, 0.3526], ["Si", 0.125, 0.125, 0.3086], ["Si", 0.375, 0.375, 0.3086], ["Si", 0.125, 0.625, 0.3086], ["Si", 0.375, 0.875, 0.3086], ["Si", 0.625, 0.125, 0.3086], ["Si", 0.875, 0.375, 0.3086], ["Si", 0.625, 0.625, 0.3086], ["Si", 0.875, 0.875, 0.3086], ["Si", 0.0, 0.0, 0.2645], ["Si", 0.25, 0.25, 0.2645], ["Si", 0.0, 0.5, 0.2645], ["Si", 0.25, 0.75, 0.2645], ["Si", 0.5, 0.0, 0.2645], ["Si", 0.75, 0.25, 0.2645], ["Si", 0.5, 0.5, 0.2645], ["Si", 0.75, 0.75, 0.2645], ["Si", 0.125, 0.375, 0.2204], ["Si", 0.375, 0.125, 0.2204], ["Si", 0.125, 0.875, 0.2204], ["Si", 0.375, 0.625, 0.2204], ["Si", 0.625, 0.375, 0.2204], ["Si", 0.875, 0.125, 0.2204], ["Si", 0.625, 0.875, 0.2204], ["Si", 0.875, 0.625, 0.2204], ["Si", 0.0, 0.25, 0.1763], ["Si", 0.25, 0.0, 0.1763], ["Si", 0.0, 0.75, 0.1763], ["Si", 0.25, 0.5, 0.1763], ["Si", 0.5, 0.25, 0.1763], ["Si", 0.75, 0.0, 0.1763], ["Si", 0.5, 0.75, 0.1763], ["Si", 0.75, 0.5, 0.1763], ["Si", 0.125, 0.125, 0.1322], ["Si", 0.375, 0.375, 0.1322], ["Si", 0.125, 0.625, 0.1322], ["Si", 0.375, 0.875, 0.1322], ["Si", 0.625, 0.125, 0.1322], ["Si", 0.875, 0.375, 0.1322], ["Si", 0.625, 0.625, 0.1322], ["Si", 0.875, 0.875, 0.1322], ["Si", 0.9953, 0.0037, 0.0874], ["Si", 0.2479, 0.2517, 0.0867], ["Si", 0.001, 0.4992, 0.0875], ["Si", 0.2483, 0.7503, 0.0902], ["Si", 0.5023, 0.9979, 0.0879], ["Si", 0.7496, 0.2518, 0.0873], ["Si", 0.4974, 0.5026, 0.0876], ["Si", 0.7472, 0.7541, 0.0861], ["Si", 0.1267, 0.3783, 0.0403], ["Si", 0.3726, 0.1202, 0.0452], ["Si", 0.1233, 0.8751, 0.0471], ["Si", 0.3703, 0.6297, 0.0451], ["Si", 0.6241, 0.3799, 0.0434], ["Si", 0.873, 0.128, 0.0405], ["Si", 0.6235, 0.8792, 0.039], ["Si", 0.874, 0.6257, 0.0442], ["Si", 0.9803, 0.2744, 0.997], ["Si", 0.2668, 0.9716, 0.0024], ["Si", 0.0157, 0.7387, 0.0026], ["Si", 0.2261, 0.5341, 0.9987], ["Si", 0.5082, 0.2376, 0.0035], ["Si", 0.7181, 0.0369, 0.9951], ["Si", 0.4735, 0.7679, 0.9993], ["Si", 0.7725, 0.4825, 0.9992], ["La", 0.2118, 0.5251, 0.5153], ["O", 0.1842, 0.4309, 0.7463], ["La", 0.4671, 0.9301, 0.8284], ["O", 0.9115, 0.4886, 0.6926], ["O", 0.365, 0.581, 0.5635], ["O", 0.0549, 0.2874, 0.6502], ["O", 0.7032, 0.8125, 0.774], ["O", 0.8294, 0.7423, 0.8454], ["O", 0.6871, 0.9711, 0.8572], ["O", 0.8689, 0.6142, 0.7698], ["O", 0.3664, 0.3714, 0.6179], ["O", 0.4719, 0.1343, 0.5389], ["Hf", 0.1158, 0.0739, 0.8148], ["O", 0.4762, 0.0728, 0.8904], ["O", 0.5885, 0.2407, 0.7142], ["La", 0.3072, 0.1799, 0.9178], ["La", 0.9578, 0.2956, 0.5417], ["Hf", 0.8036, 0.9119, 0.8155], ["O", 0.2877, 0.2868, 0.4934], ["Hf", 0.2689, 0.5902, 0.7251], ["O", 0.2632, 0.7637, 0.4891], ["O", 0.1917, 0.8525, 0.6201], ["O", 0.7065, 0.6948, 0.69], ["O", 0.2202, 0.3361, 0.8748], ["O", 0.8637, 0.2294, 0.726], ["Hf", 0.4483, 0.5791, 0.8159], ["O", 0.3041, 0.166, 0.6875], ["Hf", 0.3505, 0.2711, 0.5598], ["O", 0.1372, 0.5084, 0.826], ["O", 0.0233, 0.2216, 0.9495], ["O", 0.4901, 0.651, 0.6358], ["O", 0.4011, 0.4643, 0.703], ["Hf", 0.656, 0.1214, 0.8962], ["Hf", 0.5092, 0.5063, 0.5947], ["O", 0.8876, 0.4344, 0.8552], ["O", 0.4076, 0.8529, 0.5792], ["Hf", 0.4481, 0.2896, 0.6717], ["O", 0.5227, 0.1806, 0.6268], ["O", 0.9826, 0.9439, 0.8265], ["O", 0.6075, 0.6262, 0.4512], ["Hf", 0.2926, 0.0408, 0.7371], ["O", 0.2916, 0.1188, 0.5926], ["O", 0.0501, 0.2599, 0.8155], ["O", 0.3749, 0.5717, 0.8753], ["Hf", 0.9266, 0.0477, 0.7141], ["O", 0.7792, 0.0332, 0.7613], ["O", 0.198, 0.0254, 0.9595], ["La", 0.7981, 0.3298, 0.6583], ["O", 0.958, 0.7993, 0.9587], ["O", 0.3706, 0.8734, 0.9856], ["O", 0.1019, 0.6902, 0.8822], ["Hf", 0.5503, 0.5832, 0.6965], ["O", 0.7665, 0.0184, 0.9448], ["Hf", 0.0984, 0.818, 0.6767], ["O", 0.6564, 0.0175, 0.5725], ["O", 0.1263, 0.1316, 0.4606], ["La", 0.9632, 0.4157, 0.7662], ["O", 0.1207, 0.6212, 0.4469], ["La", 0.7777, 0.9421, 0.4985], ["La", 0.0946, 0.4951, 0.6288], ["Hf", 0.0069, 0.3007, 0.8819], ["O", 0.5815, 0.5736, 0.7629], ["O", 0.4813, 0.9328, 0.6546], ["O", 0.9967, 0.4489, 0.4853], ["O", 0.1175, 0.6354, 0.9871], ["La", 0.1078, 0.7395, 0.8083], ["O", 0.4659, 0.9963, 0.7548], ["Hf", 0.4762, 0.0235, 0.595], ["O", 0.751, 0.3733, 0.7842], ["O", 0.4329, 0.3013, 0.9643], ["O", 0.8065, 0.0484, 0.6608], ["O", 0.0197, 0.1043, 0.5863], ["Hf", 0.6996, 0.2101, 0.7624], ["O", 0.415, 0.5218, 0.4803], ["Hf", 0.7103, 0.6459, 0.8042], ["O", 0.04, 0.4584, 0.9168], ["La", 0.9906, 0.005, 0.9287], ["O", 0.8313, 0.1154, 0.5291], ["O", 0.7341, 0.3038, 0.493], ["O", 0.7737, 0.2348, 0.5921], ["O", 0.0712, 0.6584, 0.5557], ["O", 0.9728, 0.6973, 0.6475], ["O", 0.9084, 0.4563, 0.5921], ["Hf", 0.6456, 0.2091, 0.5442], ["O", 0.0941, 0.6823, 0.7307], ["Hf", 0.8816, 0.6688, 0.706], ["O", 0.53, 0.3534, 0.5543], ["O", 0.5283, 0.9155, 0.4848], ["Hf", 0.1444, 0.1416, 0.6345], ["O", 0.6321, 0.116, 0.4602], ["O", 0.9289, 0.8572, 0.7152], ["O", 0.6088, 0.1386, 0.9813], ["Hf", 0.1954, 0.5314, 0.89], ["O", 0.6181, 0.304, 0.9018], ["O", 0.5428, 0.7369, 0.8297], ["La", 0.8489, 0.6516, 0.5682], ["O", 0.7339, 0.5369, 0.9522], ["O", 0.2279, 0.6537, 0.6636], ["Hf", 0.8416, 0.0431, 0.596], ["Hf", 0.3653, 0.7868, 0.6447], ["O", 0.0569, 0.0102, 0.6667], ["O", 0.2726, 0.1686, 0.7907], ["Hf", 0.2396, 0.3515, 0.8041], ["La", 0.6226, 0.9054, 0.7097], ["O", 0.2567, 0.8888, 0.7031], ["O", 0.632, 0.6093, 0.5622], ["O", 0.7879, 0.7288, 0.4897], ["O", 0.8814, 0.8772, 0.5689], ["O", 0.6491, 0.19, 0.8258], ["La", 0.9004, 0.6215, 0.9066], ["O", 0.8709, 0.3734, 0.9879], ["O", 0.4086, 0.4024, 0.8058], ["O", 0.6004, 0.4367, 0.6525], ["O", 0.4306, 0.7182, 0.7087], ["O", 0.0863, 0.0626, 0.7488], ["La", 0.121, 0.8596, 0.5501], ["La", 0.4804, 0.7257, 0.5208], ["O", 0.5205, 0.694, 0.9581], ["O", 0.9953, 0.9397, 0.4845], ["O", 0.1681, 0.3587, 0.5645], ["O", 0.2842, 0.5025, 0.9516], ["O", 0.3082, 0.6591, 0.7845], ["La", 0.5159, 0.5006, 0.9287], ["Hf", 0.7222, 0.3545, 0.85], ["O", 0.111, 0.1131, 0.8799], ["O", 0.6352, 0.522, 0.8508], ["O", 0.2418, 0.9333, 0.8076], ["O", 0.8423, 0.2049, 0.882]]}, "definitions": "The barrier for holes is the channel's valence edge less the insulator's, and that for electrons is the insulator's conduction edge less the channel's. By our own rule, the glass's valence edge passes over one filled level for every 20 anions, which in oxides usually puts it 0.2 to 0.7 eV under the highest, and with nitrogen can put it further. Its conduction edge passes over up to as many empty levels that are spread over fewer than ten atoms.", "run_times": ["r²SCAN and HSE06 on the channel's crystal in our DFT code (8 atoms): 26 s on 16 vCPUs (Intel Xeon).", "melt, quench and vibrations of the glass with PET-MAD, 6 runs (98 atoms): 1,473 to 1,861 s each on 4 vCPUs (AMD EPYC).", "r²SCAN relaxation of the glass in our DFT code, 6 runs (98 atoms): 194 to 507 s each on 16 vCPUs (AMD EPYC, Intel Xeon).", "levels of the glass in our DFT code, once with HSE06 and twice with dielectric-dependent PBE0, 6 runs (98 atoms): 481 to 1,260 s each on 16 vCPUs (AMD EPYC, Intel Xeon).", "melt and quench of the insulator on the channel with PET-MAD, 10 runs (216 atoms): 485 to 1,063 s each on 16 vCPUs (AMD EPYC, Intel Xeon).", "r²SCAN relaxation of the stack in our DFT code, 10 runs (216 atoms): 216 to 613 s each on 16 vCPUs (Intel Xeon)."]}